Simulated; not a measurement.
{"formula": "CaB2O4", "space_group": "Pbcn", "property": "Seebeck coefficient against doping and temperature", "of": {"carriers": "holes"}, "method": {"name": "Boltzmann equation at a constant relaxation time, on HSE06's bands with spin–orbit coupling", "program": "The DFT code and BoltzTraP2 26.3.1", "known_error": "In our only tests with gaps over 1 eV in r²SCAN, on three oxides and TiCoSb, whose gaps reach 2.2 eV, it fell short of all 14 measured coefficients, typically by a third. Our tests had bands that were fitted to HSE06's levels at fewer k-points. Our checks add no k-points between the lines that a note describes, so a value can occasionally be off by several times what they show, above all where many bands cross near an edge, as in a supercell."}, "notes": ["Each mass is that of one parabolic band with as many holes and the same conductivity or Seebeck coefficient.", "The values without an axis are for grains of all orientations side by side.", "While one sign of carrier conducts, the coefficient depends on how the relaxation time changes with energy, and not on its length. The second set of values has scattering in proportion to the density of states, which in doped crystals missed measurements by more, nearly always falling short, and sometimes had the wrong sign.", "Doping only moves the Fermi level in the static crystal's bands, which is crude at 10²¹ per cm³. Phonon drag and polarons are left out, and whether the crystal can be so doped or so heated isn't calculated.", "The remaining notes are on the crystal's structure and ground state.", "A real form can lie above another if it is made at high pressure or temperature. DFT can also misrank two forms, as r²SCAN puts rutile above anatase, and hcp Co above bcc.", "The gap in r²SCAN is typically 20 to 30% too narrow, by our tests."], "caution": "Some of these results are doubtful; see the notes after them.", "structure": {"cell": {"a": 11.601, "b": 4.284, "c": 6.19}, "sites": [["Ca", "4c", 0, 0.2258, 0.25], ["B", "8d", 0.1924, 0.3287, 0.6263], ["O", "8d", 0.0864, 0.2278, 0.5906], ["O", "8d", 0.2079, 0.3482, 0.1493]], "relaxed_in": "r²SCAN", "starting_structure": "a measured one from the Crystallography Open Database"}, "values": {"net_doping_per_cm3": [1e+18, 1e+19, 1e+20, 1e+21], "seebeck_coefficient_microvolt_per_K": {"300 K": [666, 468, 274, 109], "600 K": [769, 570, 374, 189], "900 K": [825, 626, 428, 236]}, "seebeck_coefficient_with_scattering_by_density_of_states_microvolt_per_K": {"300 K": [608, 410, 215, 47], "600 K": [698, 500, 303, 116], "900 K": [758, 560, 362, 171]}, "seebeck_coefficient_by_axis_microvolt_per_K": {"a": {"300 K": [643, 445, 250, 86], "600 K": [769, 570, 375, 202], "900 K": [844, 646, 448, 260]}, "b": {"300 K": [682, 484, 289, 120], "600 K": [770, 572, 374, 183], "900 K": [815, 617, 418, 223]}, "c": {"300 K": [666, 468, 274, 110], "600 K": [765, 566, 369, 183], "900 K": [820, 622, 424, 231]}}, "conductivity_over_relaxation_time_1e18_per_ohm_m_s": {"300 K": [0.011, 0.11, 1.0, 8.3], "600 K": [0.0071, 0.071, 0.7, 6.2], "900 K": [0.0051, 0.051, 0.51, 4.7]}, "conductivity_over_relaxation_time_by_axis_1e18_per_ohm_m_s": {"a": {"300 K": [0.011, 0.11, 1.0, 6.4], "600 K": [0.0063, 0.063, 0.62, 5.2], "900 K": [0.0048, 0.047, 0.47, 4.4]}, "b": {"300 K": [0.017, 0.16, 1.6, 15], "600 K": [0.012, 0.12, 1.2, 11], "900 K": [0.0084, 0.084, 0.84, 7.7]}, "c": {"300 K": [0.0047, 0.046, 0.45, 3.6], "600 K": [0.0031, 0.031, 0.3, 2.6], "900 K": [0.0022, 0.022, 0.21, 2.0]}}, "fermi_level_below_the_valence_band_top_eV": {"300 K": [-0.14, -0.08, -0.02, 0.07], "600 K": [-0.35, -0.23, -0.11, 0.03], "900 K": [-0.58, -0.4, -0.22, -0.03]}, "conductivity_mass_in_electron_masses": {"300 K": [2.7, 2.7, 2.7, 3.4], "600 K": [3.9, 4.0, 4.0, 4.6], "900 K": [5.5, 5.5, 5.6, 6.0]}, "seebeck_mass_in_electron_masses": {"300 K": [3.8, 3.8, 3.8, 4.0], "600 K": [4.2, 4.2, 4.2, 4.3], "900 K": [4.3, 4.3, 4.3, 4.3]}, "highest_power_factor_over_relaxation_time_1e10_W_per_m_K2_s": {"300 K": 11, "600 K": 22, "900 K": 26}, "doping_at_that_power_factor_per_cm3": {"300 K": 5e+20, "600 K": 1e+21, "900 K": 1e+21}, "seebeck_coefficient_at_that_power_factor_microvolt_per_K": {"300 K": 154, "600 K": 189, "900 K": 236}, "gap_of_these_bands_eV": 7.13}, "ground_state": {"method": "r²SCAN", "program": "dft", "energy_above_hull_meV_per_atom": 22, "magnetic_order": "none"}, "notes_on_the_results": {"notes": ["HSE06's levels were calculated at every k-point. A rough fit to them, from r²SCAN's bands, served only to choose the first of those k-points.", "The bands have a gap of 7.13 eV, against a gap of 5.97 eV in r²SCAN with spin–orbit coupling.", "Within 0.3 eV of their top, the valence bands have maxima at the zone-boundary point k = (0, 0.5, 0) (one valley, shared by 2 bands), at a point near k = (0, 0, 0.22) (2 valleys, 0.12 eV lower), at the zone-boundary point k = (0, 0.5, 0.5) (one valley, shared by 2 bands, 0.15 eV lower), at the zone-boundary point k = (0, 0, 0.5) (one valley, 0.17 eV lower) and further off at other points. Here k is in the reciprocal axes of the conventional cell. Valleys with a barrier of under 15 meV between them count as one. Where two bands cross, the interpolation can make the crossing look like a valley.", "The sums count the calculated bands' states within 1.2 eV of the band edges, with BoltzTraP2's limit on the Fermi function's argument (fd._FD_XMAX) set to 60. For the second set, our script finds the mean squared velocity at each energy in bins of 0.005 meV, on up to eight randomly shifted k-meshes.", "BoltzTraP2 interpolated the bands from 567 k-points that symmetry leaves distinct, and misses further points near the edges by about 1 meV. The crystal's lattice planes lie up to 11.6 Å apart, so each k-point near a band edge was put on a line of 16 across the zone, at right angles to those planes. As a check, the sums were repeated with lines of half as many, and with a Fourier series that is smoother from one line to the next, each time with other random shifts. That changes the given tables of Seebeck coefficients and conductivities by 3% or less, with a coefficient's size taken as at least 86 μV/K and at most 500.", "The highest power factor is sought among the dopings of 10¹⁷ to 10²¹ per cm³ that give the coefficient the carriers' own sign, and leave the Fermi level within 0.5 eV of the gap. At 600 and 900 K it is still rising at one of those limits.", "The remaining notes are on the crystal's structure and ground state.", "The crystal lies 22 meV per atom above another structure of this formula, a measured one (COD 9009534) in space group Pccn."]}, "run_times": {"this_property": ["r²SCAN+SOC single point with band energies, 6 runs (28 atoms, 36 k-points): from 18 s (bands at 8 k-points) to 40 s (bands at 49 k-points) on 16 vCPUs (AMD EPYC), summing to 2.9 min.", "Gaussian-process model of a hybrid's correction to the bands, 3 runs: 1 to 2 s each on 4 vCPUs (AMD EPYC), summing to 5 s.", "HSE06+SOC single point with band energies, 3 runs (28 atoms, 18 k-points, light settings): from 76 s (bands at 12 k-points) to 88 s (bands at 9 k-points) on 32 vCPUs (AMD EPYC), summing to 4.0 min.", "HSE06+SOC single point with band energies, 10 runs (28 atoms, 18 k-points, light settings): from 4.5 min to 14 min (both of those: bands at 53 k-points) on 32 vCPUs (Intel Xeon), summing to 1.7 h.", "BoltzTraP2, band interpolation and Boltzmann transport, 3 runs (28 atoms, 20 bands): from 41 s (307 irreducible k-points) to 45 s (567 irreducible k-points) on 4 vCPUs (AMD EPYC), summing to 2.1 min.", "BoltzTraP2, band interpolation and search for valleys (28 atoms, 20 bands, 114 irreducible k-points): 3 s on 4 vCPUs (AMD EPYC).", "Together these used 58 vCPU-hours."]}}